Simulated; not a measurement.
{"formula": "LiHg2Br5", "space_group": "P1", "property": "electric field gradients and quadrupole couplings", "method": {"name": "r²SCAN+rVV10", "program": "dft", "known_error": "These runs use's own PAW data, which differ from the ground state's."}, "notes": ["The gradients are for atoms at rest. Vzz is the tensor's principal value of largest size. A coupling is the size of eQVzz/h, for the isotope's tabulated quadrupole moment Q (Stone, IAEA, INDC(NDS)-0833, 2021). A site's number counts its element's sites in the structure's order.", "Spin–orbit coupling is left out, which can move the gradients at and beside Hg. In our tests it moved some heavy elements' by next to nothing, and Bi's in Bi₂Se₃ by over half.", "The remaining notes are on the crystal's structure and ground state.", "The gap of a halide in r²SCAN+rVV10 is typically 25 to 35% too narrow, by our tests."], "caution": "Some of these results are doubtful; see the notes after them.", "structure": {"cell": {"a": 6.852, "b": 5.584, "c": 6.87, "alpha": 71.43, "beta": 82.86, "gamma": 69.11}, "sites": [["Li", "1a", 0, 0, 0], ["Hg", "1a", 0.5542, 0.5383, 1.0062], ["Hg", "1a", 0.9965, 0.5036, 0.4735], ["Br", "1a", 0.2317, 0.7646, 0.3548], ["Br", "1a", 0.352, 0.985, 0.7788], ["Br", "1a", 0.6208, 1.0626, 0.2229], ["Br", "1a", 0.7595, 0.2593, 0.6447], ["Br", "1a", 0.977, 0.5118, 0.0165]], "relaxed_in": "r²SCAN+rVV10", "starting_structure": "a calculated one from the Alexandria database"}, "values": {"sites": {"Li": {"Vzz_1e21_V_per_m2": -0.029, "asymmetry": 0.97, "isotope": "7Li", "quadrupole_coupling_size_MHz": 0.028, "highest_NQR_line_MHz": 0.016}, "Hg1": {"Vzz_1e21_V_per_m2": -41.4, "asymmetry": 0.63, "Vzz_axis": "towards a neighbouring Br", "isotope": "201Hg", "quadrupole_coupling_size_MHz": 388, "highest_NQR_line_MHz": 206}, "Hg2": {"Vzz_1e21_V_per_m2": -54.7, "asymmetry": 0.25, "Vzz_axis": "towards a neighbouring Br", "isotope": "201Hg", "quadrupole_coupling_size_MHz": 512, "highest_NQR_line_MHz": 259}, "Br1": {"Vzz_1e21_V_per_m2": 48.3, "asymmetry": 0.02, "isotope": "79Br", "quadrupole_coupling_size_MHz": 361, "highest_NQR_line_MHz": 180}, "Br2": {"Vzz_1e21_V_per_m2": 47.7, "asymmetry": 0.23, "isotope": "79Br", "quadrupole_coupling_size_MHz": 356, "highest_NQR_line_MHz": 180}, "Br3": {"Vzz_1e21_V_per_m2": 45.0, "asymmetry": 0.23, "isotope": "79Br", "quadrupole_coupling_size_MHz": 336, "highest_NQR_line_MHz": 170}, "Br4": {"Vzz_1e21_V_per_m2": 48.7, "asymmetry": 0.04, "isotope": "79Br", "quadrupole_coupling_size_MHz": 363, "highest_NQR_line_MHz": 182}, "Br5": {"Vzz_1e21_V_per_m2": 12.1, "asymmetry": 0.52, "isotope": "79Br", "quadrupole_coupling_size_MHz": 90.2, "highest_NQR_line_MHz": 47.1}}}, "ground_state": {"method": "r²SCAN+rVV10", "program": "dft", "energy_above_hull_meV_per_atom": 53, "magnetic_order": "none"}, "notes_on_the_results": {"notes": ["We haven't compared a gradient at Hg1 and Hg2 with measurement, so the known error doesn't cover it.", "Where the asymmetry is near 1, Vzz's sign and axis say little.", "The remaining notes are on the crystal's structure and ground state.", "The crystal's relaxation moved far from the starting structure."]}, "run_times": {"this_property": ["r²SCAN+rVV10 single point with electric field gradients (8 atoms, 168 k-points): 58 s on 4 vCPUs (Intel Xeon)."]}}